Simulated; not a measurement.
{"formula": "AuTiF6", "space_group": "P-1", "property": "phonon spectrum", "method": {"name": "harmonic phonons by finite displacements in r²SCAN+U+rVV10", "program": "The DFT code for the forces and phonopy 4.13 for the interpolation, with our own scripts for the force constants and sums", "known_error": "In our tests of r²SCAN on magnetic insulators, mostly with a U, the highest optical frequency at Γ, without any longitudinal shift, was typically 1% from the measured one and at worst 35% (17 crystals), and the entropy, which lacks the spins' part, up to 22% too low (4)."}, "notes": ["The force constants are from frozen waves at 8 distinct wavevectors, on a superlattice that is at least 9 Å across. 2 further waves were calculated apart, and the interpolation doesn't use them.", "The LO–TO splitting is from Born charges and ε∞ found by perturbation theory with PBEsol+U, on the crystal as relaxed in PBEsol+U, with a U of 2.5 eV on Au, so the longitudinal modes and the highest frequency are less sure than the rest.", "The optical frequencies at Γ are without the shift of the longitudinal modes.", "The sums over the modes are given whether or not the crystal survives to each temperature, and leave out anharmonicity, thermal expansion and the spins' part.", "An instability between the calculated wavevectors could be missed, as could a weak one to a uniform strain.", "The Debye temperature is that of a Debye spectrum with the same mean frequency, and can lie far from the usual one, which rests on the sound waves.", "The dispersion's lines are in the reciprocal axes of the conventional cell, and run from Γ up to the wave that doubles the primitive cell. A point with * is interpolated, which is least sure for the lowest branches, and can make a real mode imaginary. At ζ = 0 the longitudinal modes have their shift for that direction. On a superlattice under 10 Å across, a low mode with * can be off by half or more, as one was in our test of HfVGe. Here the interpolation may well make the lowest modes too soft.", "A negative frequency is an imaginary one.", "Wavevectors q are in the reciprocal axes of the conventional cell.", "The values leave out spin–orbit coupling.", "The remaining notes are on the crystal's structure and ground state.", "With spin–orbit coupling a gap in r²SCAN+U+rVV10 is usually too narrow, so it needn't be nearer the real one than the gap without.", "r²SCAN+U+rVV10 can choose the wrong magnetic order, or give one to a crystal that really has none."], "caution": "Some of these results are doubtful; see the notes after them.", "values": {"has_imaginary_modes": false, "highest_frequency_cm-1": 748, "optical_frequencies_at_gamma_cm-1": [77, 78, 113, 135, 136, 160, 179, 189, 225, 257, 264, 278, 316, 348, 376, 399, 471, 480, 513, 629, 630], "highest_longitudinal_frequency_at_gamma_cm-1": 748, "frequencies_at_zone_boundary_cm-1": {"q = (0, 1/2, 0)": [20, 30, 61, 67, 94, 111, 127, 147, 163, 167, 193, 230, 256, 259, 273, 315, 353, 394, 399, 475, 489, 555, 623, 683], "q = (1/2, 1/2, 0)": [37, 60, 63, 77, 104, 108, 130, 142, 155, 164, 199, 199, 255, 259, 295, 308, 346, 356, 444, 460, 506, 551, 631, 712], "q = (0, 1/2, 1/2)": [47, 67, 78, 88, 97, 114, 117, 143, 154, 162, 192, 218, 258, 268, 301, 308, 334, 352, 450, 466, 510, 571, 628, 677], "q = (1/2, 0, 0)": [49, 59, 75, 79, 84, 113, 125, 141, 172, 176, 192, 199, 259, 260, 292, 306, 347, 369, 441, 461, 524, 595, 626, 642], "q = (1/2, 0, 1/2)": [51, 55, 61, 94, 95, 111, 125, 149, 150, 157, 178, 236, 238, 274, 278, 319, 362, 394, 480, 483, 486, 534, 617, 652], "q = (1/2, 1/2, 1/2)": [53, 56, 59, 81, 104, 116, 127, 143, 155, 159, 177, 237, 237, 273, 281, 315, 369, 383, 468, 474, 495, 547, 619, 658], "q = (0, 0, 1/2)": [57, 59, 68, 71, 90, 106, 119, 138, 155, 166, 202, 230, 256, 273, 298, 300, 339, 351, 437, 466, 511, 559, 628, 714]}, "dispersion_cm-1": {"(ζ, 0, 0)": {"ζ = 0": [0, 0, 0, 77, 81, 114, 135, 149, 160, 188, 189, 233, 264, 269, 278, 316, 358, 376, 399, 473, 513, 609, 629, 653], "ζ = 1/8*": [14, 24, 30, 79, 84, 111, 138, 146, 158, 184, 194, 227, 260, 270, 283, 315, 354, 372, 410, 471, 514, 607, 629, 651], "ζ = 1/4*": [30, 45, 54, 77, 94, 102, 135, 145, 156, 180, 198, 214, 256, 269, 290, 310, 348, 370, 426, 467, 517, 603, 628, 647], "ζ = 3/8*": [42, 59, 66, 77, 92, 106, 129, 143, 165, 177, 199, 200, 255, 265, 292, 306, 347, 369, 437, 463, 522, 598, 626, 643], "ζ = 1/2": [49, 59, 75, 79, 84, 113, 125, 141, 172, 176, 192, 199, 259, 260, 292, 306, 347, 369, 441, 461, 524, 595, 626, 642]}, "(0, ζ, 0)": {"ζ = 0": [0, 0, 0, 77, 83, 123, 135, 140, 160, 187, 189, 227, 259, 264, 278, 316, 351, 386, 399, 475, 480, 513, 629, 737], "ζ = 1/8*": [-21, 11, 25, 72, 89, 118, 134, 140, 161, 186, 188, 227, 255, 264, 278, 315, 352, 387, 399, 475, 481, 519, 629, 732], "ζ = 1/4": [14, 22, 47, 74, 93, 113, 131, 142, 163, 177, 190, 228, 256, 262, 277, 315, 352, 391, 399, 474, 485, 530, 626, 713], "ζ = 3/8*": [-2, 27, 53, 76, 94, 103, 129, 144, 165, 169, 192, 229, 256, 258, 274, 314, 353, 393, 400, 475, 487, 547, 624, 695], "ζ = 1/2": [20, 30, 61, 67, 94, 111, 127, 147, 163, 167, 193, 230, 256, 259, 273, 315, 353, 394, 399, 475, 489, 555, 623, 683]}, "(0, 0, ζ)": {"ζ = 0": [0, 0, 0, 77, 86, 120, 135, 136, 160, 180, 189, 242, 263, 264, 278, 316, 348, 377, 399, 478, 513, 558, 629, 714], "ζ = 1/8*": [15, 20, 27, 79, 89, 114, 129, 144, 157, 179, 192, 240, 262, 266, 280, 316, 345, 370, 407, 477, 513, 558, 629, 714], "ζ = 1/4*": [30, 38, 51, 80, 91, 104, 124, 147, 152, 175, 196, 235, 259, 269, 285, 315, 339, 361, 420, 473, 512, 559, 629, 714], "ζ = 3/8*": [45, 54, 69, 76, 85, 107, 120, 142, 153, 170, 200, 231, 257, 272, 291, 308, 338, 354, 431, 469, 511, 559, 629, 714], "ζ = 1/2": [57, 59, 68, 71, 90, 106, 119, 138, 155, 166, 202, 230, 256, 273, 298, 300, 339, 351, 437, 466, 511, 559, 628, 714]}}, "density_of_states": {"bin_width_cm-1": 40, "percent_of_modes": [3, 11, 11, 11, 9, 4, 9, 6, 5, 4, 2, 6, 5, 2, 2, 5, 2, 2, 0]}, "mean_frequency_cm-1": 274, "mean_frequency_by_element_cm-1": {"Au": 103, "Ti": 345, "F": 290}, "debye_temperature_of_the_mean_frequency_K": 525, "widest_gap_cm-1": 0, "zero_point_energy_meV_per_atom": 50.9, "vibrational_free_energy_meV_per_atom": {"50 K": 50, "100 K": 47, "200 K": 31, "298 K": 7, "600 K": -105, "1000 K": -312}, "vibrational_entropy_J_per_K_mol_atoms": {"50 K": 3.7, "100 K": 9.5, "200 K": 19.6, "298 K": 27.4, "600 K": 43.1, "1000 K": 55.5}, "isochoric_heat_capacity_J_per_K_mol_atoms": {"50 K": 5.7, "100 K": 11.4, "200 K": 17.8, "298 K": 20.9, "600 K": 23.7, "1000 K": 24.5}, "isochoric_specific_heat_at_298_K_J_per_g_K": 0.465, "mean_on_site_force_constant_N_per_m": {"Au": 228, "Ti": 456, "F": 129}, "rms_displacement_along_one_axis_at_298_K_Å": null, "rms_displacement_along_one_axis_at_0_K_Å": null, "rms_displacement_by_axis_at_298_K_Å": null}, "structure": {"cell": {"a": 4.999, "b": 5.008, "c": 5.47, "alpha": 66.73, "beta": 87.76, "gamma": 61.4}, "sites": [["Au", "1a", 0, 0, 0], ["Ti", "1f", 0.5, 0, 0.5], ["F", "2i", 0.1393, 0.1459, 0.2626], ["F", "2i", 0.2425, 0.1888, 0.7228], ["F", "2i", 0.4847, 0.3965, 0.2959]], "relaxed_in": "r²SCAN+U+rVV10 (U = 1.4 eV on Ti)", "starting_structure": "a calculated one from the Alexandria database"}, "ground_state": {"method": "r²SCAN+U+rVV10", "program": "dft", "energy_above_hull_meV_per_atom": 49, "magnetic_order": "antiferromagnetic"}, "notes_on_the_results": {"notes": ["No mode is imaginary at the wavevectors that were calculated. Between them the interpolation dips to 29i cm⁻¹ in a few modes, which is probably its own error. Calculated directly at q = (0, 1/4, 0), where it gave 27i, the lowest mode is 14 cm⁻¹. At its other dips, calculated directly, the lowest mode is 19 cm⁻¹ at q = (1/5, 1/5, 1/5) and 30 cm⁻¹ at q = (1/5, 2/5, 1/5).", "The zone's boundary is listed only where a wave doubles the cell. The softest mode there has 61% of its kinetic energy on Au, 26% on F and 13% on Ti.", "The spectrum has no gap wider than 6 cm⁻¹.", "The displacements are unsettled and may be far off, and the sums at 50 to 200 K are less sure than the rest, since they rest on the longest waves, which the interpolation makes too soft.", "The forces are those of its calculated antiferromagnetic order at 0 K.", "The remaining notes are on the crystal's structure and ground state.", "The crystal has moments on Au, which has no U, and in our tests on such compounds the gap in r²SCAN+U+rVV10 was typically a third of HSE06's."]}, "run_times": {"this_property": ["r²SCAN+U+rVV10 single point, 164 runs (spin-polarised): from 16 s (16 atoms, 144 k-points) to 3.5 min (80 atoms, 30 k-points) on 16 vCPUs (AMD EPYC), summing to 3.1 h.", "PBEsol+U single point, 4 runs (16 atoms, spin-polarised): from 10 s (24 k-points, light settings) to 14 s (48 k-points) on 4 vCPUs (AMD EPYC), summing to 47 s.", "PBEsol+U search for the lowest filling of the orbitals, 2 runs (16 atoms, 18 k-points, spin-polarised, light settings): 5 to 7 s each on 4 vCPUs (AMD EPYC).", "PBEsol+U relaxation, 3 runs (16 atoms, spin-polarised): from 8 s (40 k-points, 2 steps) to 26 s (168 k-points, 2 steps) on 16 vCPUs (AMD EPYC), summing to 57 s.", "PBEsol+U single point with band energies, 2 runs (16 atoms, 168 k-points, spin-polarised): 18 s (bands at 145 k-points) and 28 s (bands at 74 k-points) on 16 vCPUs (AMD EPYC).", "PBEsol+U DFPT permittivity and Born charges with their ground state (16 atoms, 75 k-points, further k-points of its own for the field's response, spin-polarised): 64 s on 16 vCPUs (AMD EPYC).", "phonopy, phonon spectrum and thermal properties from given force constants (8 atoms): 4 s on 4 vCPUs (Intel Xeon).", "phonopy, phonon density of states from given force constants (8 atoms): 2 s on 4 vCPUs (Intel Xeon).", "phonopy, phonon dispersion from given force constants (8 atoms): 1 s on 4 vCPUs (Intel Xeon).", "Together these used 50 vCPU-hours."]}}